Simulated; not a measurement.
{"formula": "Ag2Sc2NpS6", "space_group": "C2/m", "property": "magnetic ground state among collinear orders", "method": {"name": "r²SCAN", "program": "dft", "known_error": "On compounds of Ce, Yb and the actinides in our tests, it told rightly whether a magnet has a net moment or is an antiferromagnet in 29 of 41, and gave moments to 30 of 43 that have no magnetic order."}, "notes": ["The moments are spins alone, and a site's is that within a sphere whose radius is about 0.4 of its atom's shortest bond.", "The values with spin–orbit coupling rest on a further run, with no atom moved and the spins started along c. All the others leave it out. A small change in an actinide's spin doesn't show that the coupling matters little.", "A partly filled 5f shell has several states in r²SCAN, and a calculation can end in one that is up to 0.1 eV per atom above the lowest, with another gap and another ranking of the magnetic orders.", "The moments on neptunium are the spins alone, without the orbital moment, which opposes the spin and is usually as large or larger. The real moments on neptunium, and their order, may be quite different, or they may vanish.", "r²SCAN puts the filled 5f levels of neptunium too high and the empty ones too low, so the real gap may be much wider than r²SCAN's."], "caution": "Some of these results are doubtful; see the notes after them.", "structure": {"cell": {"a": 6.622, "b": 11.575, "c": 6.473, "beta": 100.54}, "sites": [["Ag", "4g", 0, 0.1288, 0], ["Sc", "4h", 0, 0.3346, 0.5], ["Np", "2c", 0, 0, 0.5], ["S", "4i", 0.3026, 0, 0.2756], ["S", "8j", 0.2102, 0.174, 0.722]], "relaxed_in": "r²SCAN", "starting_structure": "a calculated one from the Alexandria database"}, "values": {"magnetic_order": "antiferromagnetic", "kind_of_order_is_decided_in_this_method": true, "net_moment_μB_per_formula_unit": 0.0, "site_moments_μB": {"Np": [2.93, -2.93]}, "with_spin_orbit": {"sizes_of_spin_moments_μB": {"Np": 2.76}}, "without_it_on_the_same_k_points": {"sizes_of_spin_moments_μB": {"Np": 2.93}}, "list_of_orders": [{"order": "the ground state's order (spins opposed in all of the Np–Np pairs at 6.47 Å, none at 6.62 Å and all at 6.67 Å)", "energy_meV_per_magnetic_atom": -1.1}, {"order": "spins opposed in none of the Np–Np pairs at 6.47 Å, all at 6.62 Å and half at 6.67 Å", "energy_meV_per_magnetic_atom": -0.8}, {"order": "spins opposed in none of the Np–Np pairs at 6.47 Å, none at 6.62 Å and all at 6.67 Å", "energy_meV_per_magnetic_atom": -0.6}, {"order": "spins opposed in all of the Np–Np pairs at 6.47 Å, all at 6.62 Å and half at 6.67 Å", "energy_meV_per_magnetic_atom": -0.5}, {"order": "parallel spins", "energy_meV_per_magnetic_atom": 0}]}, "ground_state": {"method": "r²SCAN", "program": "dft", "energy_above_hull_meV_per_atom": 21}, "notes_on_the_results": {"notes": ["By their coarse meshes of k-points, the list's energies can be several meV off.", "Spins are opposed in all of the Np–Np pairs at 6.47 Å and in none at 6.62 Å. With its spins parallel, the net moment is 3.00 μB per formula unit, which counts the spin outside the spheres too.", "This is the lowest state found from seven collinear starts. The list's distances and energies, per Np, are from rougher runs with fewer k-points, on the structure relaxed from parallel spins. With the full k-points, and relaxed only where that promised a gain, this state lies 0.7 meV per Np below parallel spins. Relaxing this order promised next to no gain, so its structure is the one to which the parallel start relaxed. The list leaves out further states, from +0.8 up."]}}